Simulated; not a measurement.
{"property": "capture of carriers at a defect's level", "host": "monoclinic HfO₂", "formula": "HfO2", "space_group": "P2_1/c", "defect": "C on a site of O next to an interstitial Li", "symbol": "C_O–Li_i", "level": "(0/-1)", "lies_on": "site 1 of O's 2 kinds (4 Hf at a mean 2.20 Å in the crystal)", "series": ["Capture at the levels of C_O–Li_i in monoclinic HfO₂", "Capture at the (0/-1) level of C_O in monoclinic HfO₂, alone and with a neighbouring defect", "Capture at the (0/-1) level of Li_i in monoclinic HfO₂, alone and with a neighbouring defect"], "method": "Every value is calculated by DFT, and not measured, in our plane-wave PAW DFT code. Each is under its method's name: the screened hybrid HSE06; DD-r²SCAN, which is r²SCAN with a share of 1/ε∞ = 0.22 of unscreened exact exchange; the middle-range hybrid HISS; or plain r²SCAN, whose gap is too narrow. The cell has 144 sites, on r²SCAN's lattice, with one mean-value k-point and smooth cutoffs centred on 510 eV (HSE06 and HISS) and 540 eV (DD-r²SCAN and r²SCAN). Each charge's start came from a search of many sites, shapes and spins in r²SCAN and HSE06, on an earlier build. HSE06 relaxed those starts. To find two states that a downhill path joins, one charge's structure is then given the other charge and relaxed. Each method relaxed both states at those spins, and followed each along the line through the minima, with closed shells kept unpolarised. Lower electronic states were searched for at both minima's structures, and not at the other points. The points take a looser SCF tolerance than the default, which moved a test's energy by under 0.2 meV. Where the carrier leaves its orbital on the defect, the difference of the two curves is extended as a straight line. Levels have Kumagai and Oba's correction (Phys. Rev. B 89, 195205), and count from that method's own band edges. The ions beyond the cell are added, as a second vibration that a point charge displaces, to the relaxation energies, Huang–Rhys factors, light, barriers and cross-sections. Cross-sections follow Alkauskas, Yan and Van de Walle (Phys. Rev. B 90, 075202), on each method's anharmonic curves. All take HSE06's electron–phonon coupling with the bands within 26 meV of the edge, uncorrected for the cell's charge, and a point charge's Sommerfeld factor at HSE06's harmonic mean mass. That analysis is by our own code. There is no spin–orbit coupling, dispersion term, vibrational entropy or narrowing of the gap by vibrations.", "lab_check": {"result": "This kind missed most of the marks that were set before it was compared with measurements. Only its levels passed. The figures are HSE06's, mostly for Si, Ge and GaN, and no gate oxide or silicon nitride was checked.", "levels": "Passed in HSE06 and DD-r²SCAN, and missed in the other two. 55 of 57 were found, and missed by 0.13 eV on average (10% of the gap), and by up to 0.67. DD-r²SCAN's missed by 0.13, HISS's by 0.18 and r²SCAN's by 0.28. Differences within a host missed by 0.14 eV, which is 90% of their mean size, though those over 0.2 eV had the right sign in 93% of pairs. The only three in oxides (Ga₂O₃ and ZnO) were all about 0.4 eV too shallow (34 to 71% of their depth). HSE06's gaps of GaN and AlN are 8% too narrow, and the other hybrids' 5 to 16% too wide. Oxides' gaps may be further off.", "relaxation_energies": "Missed. 20 were too large by 0.17 eV on average (53% of the measured mean), as an offset and not a factor, and the other hybrids' were larger still. In GaN about 0.07 eV of that comes from how the measured ones are defined. Changes within a host were good to 28%, and those over 0.1 eV had the right sign in 96% of pairs. Ten phonon energies were 37% too low, largely as they leave out the ions beyond the cell.", "light": "Missed. All 16 energies were too low, by 0.45 eV on average (17%; DD-r²SCAN's missed by 12% and HISS's by 11%) and by up to 1.3 in ZnO, though changes over 0.2 eV within a host all had the right sign. Ten widths in GaN were within 11% on average, but their order was unreliable.", "cross_sections": "Missed badly. 30 of 44 got a value. The 16 that release under three times their relaxation energy were off by a median factor of 10, and by up to 10⁵. The other 14 were off by a median factor of about 6,000, and by up to 10¹⁰ or more, nearly all too low, as were all 7 at attractive centres.", "barriers": "Missed. The cross-sections' own had a value for only 11, which missed by 0.02 eV on average, or as much as their size. Of the 16 classical barriers on the curves, 8 were under 0.1 eV, and the rest were 0.12 to 2.3 eV. So a high barrier or a small cross-section here doesn't show that the real capture is slow."}, "known_error": "A random sample, of 69 levels of 25 defects, was repeated in HSE06 in a cell about twice as large, at one k-point. In gaps over 2 eV the levels moved by 0.3% of the gap on average, the relaxation energies by 1.5% of their mean and the barriers by 5% of theirs. In narrower gaps those were 1.3%, 7% and 27%, the last mostly in a few cases. Cross-sections typically moved under twofold, but at worst by over 10⁵ (in Ge). By the later, fuller set of those repeats, about one in nine distances between the minima, and one in seven Huang–Rhys factors, moved by 10% or more. Searching 26 crossings in all coordinates changed their barriers by about 20% of their mean, and lowered 5 by over 0.1 eV. In a small cell, VASP's HSE06 repeated 172 sums of the two relaxation energies to 0.3% of their mean in the wider gaps, and to 0.5% in the narrower. In one more it ended in another electronic state, and was 55% higher. A barrier that rests on an extended curve is rough. Searching 61 defects again, with three times the random moves, found a lower state at 7 of their 183 stable charges (4%).", "definitions": "Q is the mass-weighted distance along the straight line from the higher charge's minimum (x = 0) to the lower's (x = 1). A charge's relaxation energy is its energy at the other's structure above its own minimum. Its phonon energy is from the cell's curvature along Q about that minimum, and its Huang–Rhys factor counts the phonons in its relaxation. A barrier on the curves is the least classical energy at which the two states meet, with the carrier at its band's edge. Tunnelling or a crossing off the line can make a real activation energy far lower, and a repulsive centre's field adds to it. Marcus's is (released − λ)²/4λ, for the mean relaxation energy λ, where the two are within twofold. A capture is inverted if it releases more than the final charge's relaxation energy. Light's energies are vertical ones, between the level and that band's edge. They're given where they lie in the gap and both charges keep the carrier on the defect, and don't show that it glows. A width is at half height, for a Gaussian. It takes one vibration along the line for all those in the cell, and so is narrower than they would give wherever soft and stiff ones both take part. A cross-section is for direct capture by many phonons alone, into one final structure, and is the coefficient over √(3kT/m), with the density-of-states mass. It leaves out capture through excited or hydrogen-like states, other vibrations, Auger capture and light, so a real one can be far larger. The carrier is taken to be in its band, though many oxides trap holes by themselves. A host's atom between the sites, with an empty site beside it, has sometimes just swung aside by about 1 Å, with its bonds whole. A small v is a vacancy.", "notes_with_values_in_HSE06_unless_they_name_another_method": ["In this host HSE06 traps a hole with no defect, about 0.11 eV from its band's edge. So a defect binds one only by as much as its level is deeper than that."], "band_gap_eV": {"HSE06": 5.72, "DD-r²SCAN": 6.58, "HISS": 6.58, "r²SCAN": 4.59}, "level_above_valence_band_eV": {"HSE06": 2.84, "DD-r²SCAN": 3.39, "HISS": 3.54, "r²SCAN": 2.14}, "distance_between_the_minima_u½Å": {"HSE06": 2.31, "DD-r²SCAN": 2.35, "HISS": 2.37, "r²SCAN": 2.25}, "longest_move_of_an_atom_Å": {"HSE06": 0.08, "DD-r²SCAN": 0.09, "HISS": 0.09, "r²SCAN": 0.08}, "part_of_each_relaxation_energy_from_ions_beyond_the_cell_eV": 0.28, "states": [{"charge": 0, "net_spin_μB": 1, "structure_in_HSE06": "One C lies on a 4-fold site of O, with 1 Li at 2.09 Å, 4 Hf at 2.17 to 2.31 Å and 5 O at 2.64 to 2.78 Å. One Li lies between the sites, with 4 O at 1.82 to 2.16 Å, 1 C at 2.09 Å and 2 Hf at 2.44 to 2.55 Å. Those two atoms are 2.09 Å apart.", "relaxation_energy_eV": {"HSE06": 0.94, "DD-r²SCAN": 0.98, "HISS": 1.01, "r²SCAN": 0.88}, "phonon_energy_meV": {"HSE06": 32, "DD-r²SCAN": 32, "HISS": 33, "r²SCAN": 31}, "Huang_Rhys_factor": {"HSE06": 24.0, "DD-r²SCAN": 25.0, "HISS": 26.0, "r²SCAN": 23.0}}, {"charge": -1, "net_spin_μB": 0, "structure_in_HSE06": "One C lies on a 4-fold site of O, with 1 Li at 2.12 Å, 4 Hf at 2.13 to 2.18 Å and 3 O at 2.67 to 2.73 Å. One Li lies between the sites, with 4 O at 1.81 to 2.13 Å, 1 C at 2.12 Å and 3 Hf at 2.41 to 2.81 Å. Those two atoms are 2.12 Å apart.", "relaxation_energy_eV": {"HSE06": 0.95, "DD-r²SCAN": 0.99, "HISS": 1.02, "r²SCAN": 0.9}, "phonon_energy_meV": {"HSE06": 33, "DD-r²SCAN": 33, "HISS": 34, "r²SCAN": 33}, "Huang_Rhys_factor": {"HSE06": 24.0, "DD-r²SCAN": 24.0, "HISS": 25.0, "r²SCAN": 22.0}}], "electron_capture": {"reaction": "C_O–Li_i(0) + e⁻ → C_O–Li_i(-1)", "centre": "neutral", "energy_released_eV": {"HSE06": 2.88, "DD-r²SCAN": 3.19, "HISS": 3.04, "r²SCAN": 2.45}, "Marcus's_barrier_eV": {"HSE06": 0.98, "DD-r²SCAN": 1.25, "HISS": 1.0, "r²SCAN": 0.68}, "emitted_light_eV": {"HSE06": 1.92, "DD-r²SCAN": 2.21, "HISS": 2.01, "r²SCAN": 1.55}, "its_width_at_0_K_eV": {"HSE06": 0.5, "DD-r²SCAN": 0.5, "HISS": 0.51, "r²SCAN": 0.49}, "absorbed_light_that_frees_the_carrier_eV": {"HSE06": 3.82, "DD-r²SCAN": 4.17, "HISS": 4.05, "r²SCAN": 3.33}, "doubts_on_the_cross_section": "In HSE06 the capture releases over three times its relaxation energy, where one vibration gives far too little, and other routes usually take over.", "direct_multiphonon_cross_section_at_300_K_cm²": {"HSE06": 1e-23, "DD-r²SCAN": "under 1e-24", "HISS": 4.7e-24, "r²SCAN": 3.6e-21}, "in_HSE06": {"coupling_eV_per_u½Å": 0.019, "coupling_taken_at": "C_O–Li_i(-1)", "Sommerfeld_factor_at_300_K": 1.0, "coefficient_at_300_K_cm³_per_s": 9.6e-17, "cross_section_cm²": {"150 K": "under 1e-24", "450 K": 2e-22}, "its_activation_energy_near_300_K_eV": 0.16}}, "hole_capture": {"reaction": "C_O–Li_i(-1) + h⁺ → C_O–Li_i(0)", "centre": "attractive", "energy_released_eV": {"HSE06": 2.84, "DD-r²SCAN": 3.39, "HISS": 3.54, "r²SCAN": 2.14}, "Marcus's_barrier_eV": {"HSE06": 0.95, "DD-r²SCAN": 1.48, "HISS": 1.56, "r²SCAN": 0.44}, "emitted_light_eV": {"HSE06": 1.9, "DD-r²SCAN": 2.41, "HISS": 2.52, "r²SCAN": 1.25}, "its_width_at_0_K_eV": {"HSE06": 0.5, "DD-r²SCAN": 0.5, "HISS": 0.51, "r²SCAN": 0.48}, "absorbed_light_that_frees_the_carrier_eV": {"HSE06": 3.8, "DD-r²SCAN": 4.37, "HISS": 4.56, "r²SCAN": 3.03}, "doubts_on_the_cross_section": "In HSE06 the capture releases over three times its relaxation energy, where one vibration gives far too little, and other routes usually take over. An attractive centre often captures much faster through its hydrogen-like states.", "direct_multiphonon_cross_section_at_300_K_cm²": {"HSE06": 1.5e-23, "DD-r²SCAN": "under 1e-24", "HISS": "under 1e-24", "r²SCAN": 3.6e-19}, "in_HSE06": {"coupling_eV_per_u½Å": 0.0054, "coupling_taken_at": "C_O–Li_i(0)", "Sommerfeld_factor_at_300_K": 15.0, "coefficient_at_300_K_cm³_per_s": 9.6e-17, "cross_section_cm²": {"150 K": 1.8e-24, "450 K": 1.9e-22}, "its_activation_energy_near_300_K_eV": 0.13}}, "agreement_between_methods": {"the_level_lies": {"in the gap's lower half": "HSE06 and r²SCAN", "in the gap's upper half": "DD-r²SCAN and HISS"}, "the_lower_barrier_on_the_curves_is": {"the electron's": "HSE06, DD-r²SCAN and HISS", "the hole's": "r²SCAN"}, "the_electron's_capture_is": {"inverted": "HSE06, DD-r²SCAN, HISS and r²SCAN"}, "the_hole's_capture_is": {"inverted": "HSE06, DD-r²SCAN, HISS and r²SCAN"}, "range_of_λ_among_the_hybrids_as_percent_of_its_mean": 7}, "atoms_in_HSE06": {"orbital_that_takes_the_carrier": "By Löwdin's projections at x = 0.5 and one k-point, which can make like atoms differ, it has 53% on C1 (mostly p) and 12% on Hf4 (mostly d), and 2% on the half of the atoms that is furthest from the defect.", "bonds_and_near_distances_that_change_most_Å_from_0_to_-1": ["Hf4–C1 2.308 → 2.179", "Hf2–C1 2.236 → 2.147", "Hf3–C1 2.244 → 2.173", "Hf4–O8 2.058 → 2.126", "Hf3–O9 2.077 → 2.137", "Hf3–Li1 2.863 → 2.807"], "columns": "atom | place at x = 0, in Å from the defect's middle | move to x = 1, in Å | moments at x = 0 and 1, in μB | Bader charges likewise", "nearest_atoms": ["Li1 | 0.92 0.47 -0.18 | -0.02 0.01 -0.03 | 0.01 0.00 | 0.86 0.85", "O1 | 1.81 -0.98 -0.82 | -0.01 0.01 0.01 | 0.00 0.00 | -1.41 -1.41", "O2 | 1.22 1.54 -1.71 | 0.01 0.01 -0.01 | 0.00 0.00 | -1.41 -1.41", "O3 | 1.32 -0.08 1.79 | 0.01 -0.01 0.01 | 0.02 0.00 | -1.39 -1.39", "O4 | 0.77 2.39 0.81 | 0.01 -0.03 -0.02 | 0.00 0.00 | -1.39 -1.40", "Hf1 | -0.54 1.04 1.69 | -0.02 -0.07 -0.04 | 0.04 0.00 | 2.61 2.58", "Hf2 | -2.60 -1.60 1.12 | 0.04 0.03 -0.04 | 0.04 0.00 | 2.67 2.63", "Hf4 | -2.19 0.52 -1.47 | 0.05 -0.02 0.03 | 0.14 0.00 | 2.69 2.63", "Hf5 | 3.06 0.52 -1.57 | 0.00 0.00 0.00 | 0.00 0.00 | 2.74 2.73", "O5 | -1.60 2.07 -0.05 | -0.01 0.06 -0.01 | 0.03 0.00 | -1.40 -1.41", "O6 | -3.39 -0.95 -0.76 | -0.06 0.02 -0.01 | 0.02 0.00 | -1.36 -1.36", "O7 | -0.62 -0.61 -2.51 | 0.03 0.00 -0.05 | 0.02 0.00 | -1.41 -1.41", "O8 | -3.90 1.63 -1.77 | -0.01 0.01 0.01 | 0.01 0.00 | -1.36 -1.36", "O9 | 1.22 -3.62 -1.78 | -0.01 0.01 0.00 | 0.00 0.00 | -1.36 -1.36"]}, "curves_in_HSE06": {"columns": "x | Q in u½Å | the cell's energy in eV above its own minimum, of C_O–Li_i(0) | of C_O–Li_i(-1). Brackets mark a point that the curve leaves out, as one charge's electrons are changing their state there or before it, and a dash one that wasn't obtained.", "points": ["-2.05 | -4.73 | 2.595 | 5.639", "-1.49 | -3.45 | 1.396 | 3.894", "-0.97 | -2.25 | 0.597 | 2.496", "-0.47 | -1.07 | 0.138 | 1.409", "0.00 | 0.00 | 0.000 | 0.670", "0.25 | 0.58 | 0.040 | 0.381", "0.50 | 1.15 | 0.162 | 0.171", "0.75 | 1.73 | 0.367 | 0.043", "1.00 | 2.31 | 0.655 | 0.000", "1.45 | 3.35 | 1.389 | 0.145", "1.91 | 4.42 | 2.430 | 0.608", "2.37 | 5.48 | 3.761 | 1.409", "2.85 | 6.58 | (5.231) | 2.611"]}, "host_crystal": {"primitive_cell_Å": ["5.1136 0.0000 -0.0068", "0.0000 5.1816 0.0000", "-0.8647 0.0000 5.2237"], "supercell_matrix": [[-1, 2, -1], [1, 2, 1], [2, -1, -1]], "nearest_image_Å": 12.4, "means_over_directions_in_r²SCAN": {"optical_permittivity": 4.55, "static_permittivity": 17.6, "mean_longitudinal_optical_phonon_meV": 83}, "masses_of_one_band_and_valley_in_HSE06": {"electron": {"density_of_states": 1.6, "harmonic_mean": 1.3}, "hole": {"density_of_states": 3.1, "harmonic_mean": 2.7}}}, "run_times": ["HSE06 relaxation and search for lower electronic states in our DFT code, 3 runs (145 atoms): 32 to 35 s each on one H100.", "HSE06 in our DFT code: both charges' relaxations, the points of both curves, and the searches for lower electronic states (145 atoms): 243 s on one H100.", "HSE06 relaxation of the perfect supercell, and band edges in the primitive cell, in our DFT code (144 atoms): 19 s on one H200.", "HSE06 electron–phonon couplings with the band edges in our DFT code (145 atoms): 174 s on one H100.", "DD-r²SCAN in our DFT code: both charges' relaxations, the points of both curves, and the searches for lower electronic states (145 atoms): 310 s on one H100.", "DD-r²SCAN relaxation of the perfect supercell, and band edges in the primitive cell, in our DFT code (144 atoms): 17 s on one H200.", "HISS in our DFT code: both charges' relaxations, the points of both curves, and the searches for lower electronic states (145 atoms): 350 s on one H100.", "HISS relaxation of the perfect supercell, and band edges in the primitive cell, in our DFT code (144 atoms): 49 s on one H200.", "r²SCAN in our DFT code: both charges' relaxations, the points of both curves, and the searches for lower electronic states (145 atoms): 1,517 s on 32 vCPUs (AMD EPYC 9755).", "r²SCAN relaxation of the perfect supercell, and band edges in the primitive cell, in our DFT code (144 atoms): 20 s on 32 vCPUs (AMD EPYC)."]}